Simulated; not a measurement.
{"material": "amorphous Ge₃₆Se₄₅Te₁₉", "family": "infrared chalcogenide glasses", "design": {"base": "Se", "second": "Ge", "second_percent": 36, "third": "Te", "third_percent": 19, "fourth": null, "fourth_percent": 0}, "nominal_atomic_percent": {"Ge": 36.0, "Se": 45.0, "Te": 19.0}, "method": "One cell of this glass, which learned potentials quenched from the melt and DFT then relaxed. One cell's values scatter about the glass's. The melts were cooled under a load, which was chosen to bring six trial glasses near their measured densities. So fast a quench leaves more disorder than a real glass has, and the composition may really crystallise or unmix. VASP then calculated the cells in r²SCAN+rVV10 at one k-point, without spin. A cell counts as relaxed if no force is over 0.15 eV/Å. A learned potential proposes how the ions follow a strain or a field, and directions in which it slides are pinned. That can leave one cell's modulus a fifth too high. The moduli are Voigt's averages, an upper bound. Neighbours are counted within 0.4 Å of the sum of their covalent radii but not across four-membered rings, and their means are over the atoms. The mean bond length averages each kind of bond's median. The formation energy is from the elements' crystals and molecules, whose runs had their own cutoff and k-meshes, with no correction. The electrons' responses are plain r²SCAN's. The spectrum is of independent electrons on a finer mesh, with the empty bands raised by HSE06's shift. Tauc's line is fitted where α is 100,000 to 400,000 per cm. The index is at 1550 nm, from that spectrum alone. The index leaves out the defects' absorption, below the Tauc gap or under 0.25 eV in r²SCAN. A nearly gapless cell's index can be a fifth from the others'.", "check_against_measurements": {"summary": "Against measurements on chalcogenide films and glasses, this method's mean error, and its root-mean-square error in a change, were: density 3% low and 4% (32 cases, and 1 with no value); Young's modulus 14% low and 20% (32 cases); index 7% high and 11% (18 cases); dielectric constant κ 4% high and 24% (8 cases, and 2 with no value); Tauc gap 22% low and 29% (27 cases). Over amorphous materials of all sorts, they were 1% high and 2% for 50 bond lengths, and 1% high and 13% for 53 coordination numbers. Between like materials the Tauc gap did no better than predicting no change. There were too few cases to judge dielectric constant κ. No formation energy or thermal conductivity was compared.", "properties": {"density": {"bar": "met", "least_change_taken_as_resolved": "10%"}, "Young's modulus": {"bar": "missed, with an error in a change of 20%, against a bar of 13% and 44% for predicting no change", "least_change_taken_as_resolved": "22%"}, "refractive index": {"bar": "missed, with an error in a change of 11%, against a bar of 3.5% and 22% for predicting no change", "least_change_taken_as_resolved": "13%"}, "mean bond length": {"bar": "missed, with an error in a change of 2.7% among films, against a bar of 2% and 22% for predicting no change", "least_change_taken_as_resolved": "4%"}, "mean coordination number": {"bar": "missed, with an error in a change of 13% (15% among films), against a bar of 10% and 69% for predicting no change", "least_change_taken_as_resolved": "17%"}}, "failed": {"Tauc gap, between like materials": "an error in a change of 29%, against a bar of 9% and 24% for predicting no change"}}, "atoms_in_the_cell": {"Ge": 36, "Se": 45, "Te": 19}, "density_g_per_cm3": 4.678, "youngs_modulus_gpa": 17.588, "mean_coordination": 2.7, "mean_bond_length_angstrom": 2.471, "formation_energy_ev_per_atom": -0.125, "static_dielectric_constant": 13.307, "refractive_index": 2.996, "tauc_gap_ev": 1.138, "bulk_modulus_gpa": 14.036, "shear_modulus_gpa": 6.811, "electronic_dielectric_constant": 8.294, "hse06_gap_between_levels_at_gamma_ev": 1.023, "failures": [], "structure_from_the_learned_potential": {"cubic_cell_side_angstrom": 14.439, "positions_angstrom": {"Ge": [[13.142, 14.225, 4.411], [4.198, 10.487, 6.88], [14.199, 2.529, 5.858], [2.368, 11.943, 9.771], [7.429, 2.993, 11.248], [7.274, 8.763, 7.593], [7.605, 12.052, 7.183], [4.586, 10.546, 2.245], [10.748, 8.716, 1.019], [6.884, 0.733, 8.846], [13.434, 12.956, 10.79], [2.734, 6.059, 11.517], [8.064, 9.753, 13.654], [10.295, 7.155, 9.076], [1.617, 4.666, 3.479], [9.102, 9.071, 6.05], [4.484, 11.626, 12.784], [2.813, 3.705, 7.623], [8.482, 2.54, 4.105], [8.145, 5.596, 5.967], [5.037, 13.674, 1.54], [10.716, 1.217, 1.706], [5.243, 3.581, 4.619], [13.791, 7.959, 1.503], [2.606, 7.606, 1.541], [4.159, 2.179, 1.294], [14.065, 11.852, 7.498], [1.449, 8.728, 4.58], [11.109, 3.749, 10.944], [11.175, 6.801, 12.636], [4.528, 2.756, 9.21], [11.252, 0.612, 12.599], [5.001, 8.063, 13.131], [0.273, 5.224, 9.718], [4.086, 2.277, 11.723], [13.516, 1.541, 12.967]], "Se": [[4.658, 0.605, 8.09], [0.651, 6.035, 1.165], [3.696, 6.158, 13.697], [0.232, 0.543, 11.131], [5.71, 3.974, 12.485], [14.088, 4.719, 4.962], [9.078, 11.336, 5.428], [8.564, 14.207, 7.488], [11.019, 8.727, 7.432], [3.695, 13.27, 11.237], [11.453, 5.063, 8.893], [3.036, 3.059, 5.289], [3.575, 0.522, 2.897], [1.993, 3.842, 11.193], [2.502, 10.783, 5.237], [2.908, 6.873, 4.057], [0.772, 2.49, 8.028], [5.299, 8.467, 6.32], [9.357, 0.428, 3.491], [6.567, 7.622, 11.501], [0.476, 11.073, 10.982], [5.78, 5.301, 6.113], [0.816, 0.865, 4.485], [3.623, 10.043, 9.128], [9.472, 7.01, 0.009], [7.966, 6.533, 8.367], [6.784, 11.878, 12.933], [11.902, 7.721, 2.887], [2.404, 2.876, 14.36], [6.443, 12.182, 2.614], [1.602, 13.203, 7.919], [7.036, 3.19, 8.797], [0.893, 9.619, 2.344], [10.815, 1.465, 10.374], [0.749, 7.248, 11.246], [10.194, 8.42, 11.029], [12.326, 12.912, 8.694], [3.453, 12.169, 0.487], [5.424, 12.42, 6.272], [6.46, 1.624, 4.904], [9.131, 4.532, 11.961], [3.272, 9.597, 12.519], [5.902, 0.961, 0.195], [9.461, 0.963, 14.112], [9.586, 3.694, 5.951]], "Te": [[9.38, 10.815, 1.438], [11.374, 3.674, 2.115], [11.552, 12.501, 12.505], [13.113, 4.092, 12.546], [2.223, 6.204, 7.862], [5.172, 4.441, 2.187], [13.194, 11.717, 5.045], [13.68, 8.265, 5.865], [12.558, 13.809, 1.824], [0.347, 1.241, 0.808], [12.791, 8.952, 13.72], [4.541, 6.632, 9.702], [6.193, 8.677, 0.901], [11.87, 1.397, 6.007], [14.428, 9.363, 8.282], [7.208, 0.371, 11.396], [8.619, 4.145, 2.05], [8.721, 7.379, 4.149], [7.454, 10.604, 9.357]]}}, "structure_relaxed_by_dft": {"cubic_cell_side_angstrom": 14.503, "positions_angstrom": {"Ge": [[13.179, 14.254, 4.494], [4.251, 10.562, 7.09], [14.311, 2.544, 5.833], [2.27, 11.985, 9.963], [7.741, 2.744, 11.303], [7.369, 8.783, 7.649], [7.673, 12.117, 7.219], [4.733, 10.554, 2.475], [10.927, 8.957, 1.0], [6.741, 0.787, 8.627], [13.375, 12.956, 10.802], [2.838, 5.965, 11.625], [8.055, 9.773, 13.791], [10.404, 7.14, 9.028], [1.715, 4.697, 3.379], [9.151, 9.097, 6.054], [4.347, 11.56, 13.042], [2.833, 3.848, 7.689], [8.493, 2.624, 4.065], [8.132, 5.625, 5.943], [4.972, 13.705, 1.558], [10.772, 1.251, 1.702], [5.218, 3.594, 4.569], [13.933, 8.207, 1.621], [2.673, 7.722, 1.44], [4.154, 2.198, 1.12], [14.103, 11.847, 7.557], [1.648, 8.754, 4.624], [11.109, 3.875, 10.986], [11.102, 6.68, 12.625], [4.529, 2.749, 9.224], [11.278, 0.69, 12.677], [5.052, 8.001, 13.278], [0.281, 5.354, 9.936], [4.493, 1.786, 11.659], [13.571, 1.585, 12.946]], "Se": [[4.524, 0.725, 7.82], [0.639, 6.217, 1.202], [3.81, 6.026, 13.839], [0.084, 0.516, 11.038], [5.82, 3.635, 12.515], [14.139, 4.623, 4.708], [9.126, 11.366, 5.45], [8.538, 14.311, 7.39], [11.128, 8.677, 7.342], [3.2, 13.247, 11.767], [11.527, 5.04, 8.849], [3.004, 3.165, 5.291], [3.56, 0.646, 2.819], [2.019, 3.844, 11.032], [2.558, 10.822, 5.434], [3.082, 6.937, 3.954], [0.763, 2.619, 8.013], [5.335, 8.548, 6.458], [9.421, 0.509, 3.52], [6.667, 7.616, 11.698], [0.302, 10.997, 10.967], [5.766, 5.348, 6.039], [0.826, 0.739, 4.621], [3.722, 10.201, 9.383], [9.616, 7.241, 0.007], [8.054, 6.516, 8.344], [6.63, 11.858, 13.12], [12.01, 8.003, 2.951], [2.344, 2.956, 14.335], [6.472, 12.341, 2.687], [1.55, 13.243, 8.074], [7.006, 3.184, 8.751], [1.053, 9.778, 2.488], [10.734, 1.563, 10.48], [0.871, 7.231, 11.535], [10.391, 8.427, 10.946], [12.28, 12.827, 8.7], [3.38, 12.052, 0.758], [5.483, 12.439, 6.351], [6.482, 1.656, 4.838], [9.298, 4.982, 11.962], [3.241, 9.49, 12.701], [5.756, 0.794, 14.486], [9.481, 0.961, 14.199], [9.617, 3.759, 5.908]], "Te": [[9.374, 10.911, 1.495], [11.387, 3.731, 2.075], [11.474, 12.626, 12.517], [13.184, 4.165, 12.561], [2.325, 6.373, 7.996], [5.229, 4.424, 2.108], [13.231, 11.715, 5.089], [13.976, 8.185, 5.894], [12.601, 13.893, 1.878], [0.376, 1.306, 0.734], [13.062, 9.369, 14.0], [4.591, 6.712, 9.809], [6.245, 8.627, 0.998], [11.959, 1.449, 6.057], [0.024, 9.374, 8.345], [6.781, 0.043, 11.073], [8.623, 4.164, 1.953], [8.67, 7.454, 4.127], [7.609, 10.649, 9.394]]}}, "run_times": ["melt and quench on a learned NEP in LAMMPS, and an anneal on PET-MAD-S 1.6, 6 runs (100 atoms): 808 to 845 s each on 4 vCPUs (AMD EPYC).", "r²SCAN+rVV10 relaxation in VASP, 6 runs (100 atoms): 545 to 1,791 s each on 16 vCPUs (AMD EPYC, Intel Xeon).", "r²SCAN response to a field in VASP, 4 runs (100 atoms): 1,660 to 3,151 s each on 16 vCPUs (AMD EPYC).", "r²SCAN+rVV10 force constants in VASP, 4 runs (100 atoms): 403 to 1,086 s each on 16 vCPUs (AMD EPYC, Intel Xeon).", "r²SCAN+rVV10 elastic constants in VASP, 6 runs (100 atoms): 953 to 1,818 s each on 16 vCPUs (AMD EPYC, Intel Xeon).", "HSE06 levels in VASP, 4 runs (100 atoms): 181 to 243 s each on 16 vCPUs (AMD EPYC, Intel Xeon).", "r²SCAN optical spectrum in VASP, 4 runs (100 atoms): 571 to 689 s each on 16 vCPUs (AMD EPYC)."]}